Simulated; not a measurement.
{"formula": "GaTi4Se8", "space_group": "F-43m", "property": "magnetic ground state among collinear orders", "method": {"name": "r²SCAN", "program": "dft", "known_error": "On metals with no moment on V to Ni or in an f shell in our tests, it told rightly whether a magnet has a net moment or is an antiferromagnet in 4 of 7, gave moments to 7 of 18 that have no magnetic order, and made weak magnets' moments several times too large. Its competing phases and elements may have used any of our builds. Put on one zero, their energies agreed within 0.13 meV per atom in nine of ten, but about one magnetic run in fifty ended in another state."}, "notes": ["The moments are spins alone, and a site's is that within a sphere whose radius is about 0.4 of its atom's shortest bond.", "A label such as Se2 counts that element's sites, in the structure's order.", "Without a U, r²SCAN can turn an insulating sulfide or selenide with moments into a metal, as r²SCAN did GaV₄S₈ in our tests, though most such metals had no gap in HSE06 either.", "r²SCAN can give a metal moments that are too large, or that the real one lacks, and can choose the wrong order."], "caution": "Some of these results are doubtful; see the notes after them.", "structure": {"cell": {"a": 10.494}, "sites": [["Ga", "4a", 0, 0, 0], ["Ti", "16e", 0.3895, 0.3895, 0.3895], ["Se", "16e", 0.1338, 0.1338, 0.1338], ["Se", "16e", 0.6267, 0.6267, 0.6267]], "relaxed_in": "r²SCAN", "starting_structure": "a calculated one, made by putting other elements into a structure from the Materials Project or the Crystallography Open Database and relaxing it with the learned potential PET-OMat"}, "values": {"magnetic_order": "antiferromagnetic", "kind_of_order_is_decided_in_this_method": true, "net_moment_μB_per_formula_unit": 0.0, "site_moments_μB": {"Ti": [0.55, -0.55], "Se2": [0.03, -0.03]}, "list_of_orders": [{"order": "the ground state's order (spins opposed in none of the Ti–Ti pairs at 3.28 Å, 2/3 at 4.14 Å and 2/3 at 6.44 Å)", "energy_meV_per_magnetic_atom": -8.7}, {"order": "parallel spins", "energy_meV_per_magnetic_atom": 0}, {"order": "spins opposed in 2/3 of the Ti–Ti pairs at 3.28 Å, 2/3 at 4.14 Å and 1/3 at 6.44 Å (0.4 μB on Ti)", "energy_meV_per_magnetic_atom": 27}, {"order": "spins opposed in 2/3 of the Ti–Ti pairs at 3.28 Å, 2/3 at 4.14 Å and 2/3 at 6.44 Å (0.4 μB on Ti)", "energy_meV_per_magnetic_atom": 27}]}, "ground_state": {"method": "r²SCAN", "program": "dft", "energy_above_hull_meV_per_atom": 0}, "notes_on_the_results": {"notes": ["By their coarse meshes of k-points, the list's energies can be several meV off.", "Spins are parallel out to 3.28 Å, and opposed in 2/3 of the Ti–Ti pairs at 4.14 Å. The spins form (100) layers 2.3 to 2.9 Å apart, two up and two down.", "This is the lowest state found from seven collinear starts. The list's distances and energies, per Ti, are from rougher runs with fewer k-points, on the structure relaxed from parallel spins. With the full k-points, and relaxed only where that promised a gain, this state lies 9.0 meV per Ti below parallel spins. Relaxing this order promised next to no gain, so its structure is the one to which the parallel start relaxed. The list leaves out further states, from +29 up."]}}